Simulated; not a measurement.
{"formula": "K4Mg3F10", "space_group": "I4/mmm", "property": "spin–orbit splittings at the band edges", "method": {"name": "r²SCAN with spin–orbit coupling", "program": "dft", "known_error": "In our tests on 11 semiconductors with no atom heavier than tellurium, r²SCAN's split-off energies were typically 5% under the measured ones (in Carrier and Wei, arXiv:cond-mat/0403409), while its gaps are usually too narrow, and its spin splittings have had only one test against measurement (Sakano et al., arXiv:1205.3005)."}, "notes": ["The bands, and so the gap, were made self-consistent with spin–orbit coupling, with no atom moved.", "The crystal has an inversion, which with time reversal keeps every level twofold, so no band's spins are split.", "Coordinates of k are in the reciprocal axes of the conventional cell.", "The remaining notes are on the crystal's structure and ground state.", "The gap of a halide in r²SCAN is typically 25 to 35% too narrow, by our tests."], "values": {"r²SCAN_gap_without_the_coupling_eV": 7.74, "r²SCAN_gap_with_the_coupling_eV": 7.74, "valence_top_at": "zone-boundary point k = (0.5, 0.5, 0)", "conduction_bottom_at": "Γ", "valence_spin_splitting_meV": 0, "valence_spin_splitting_coefficient_α_eV_Å": 0, "conduction_spin_splitting_meV": 0, "conduction_spin_splitting_coefficient_α_eV_Å": 0}, "structure": {"cell": {"a": 3.974, "c": 29.021}, "sites": [["K", "4e", 0, 0, 0.2965], ["K", "4e", 0, 0, 0.4316], ["Mg", "2a", 0, 0, 0], ["Mg", "4e", 0, 0, 0.1376], ["F", "4c", 0, 0.5, 0], ["F", "4e", 0, 0, 0.0687], ["F", "4e", 0, 0, 0.2061], ["F", "8g", 0, 0.5, 0.137]], "relaxed_in": "r²SCAN", "starting_structure": "a calculated one from the Alexandria database"}, "ground_state": {"method": "r²SCAN", "program": "dft", "energy_above_hull_meV_per_atom": 0, "magnetic_order": "none"}, "notes_on_the_results": {"notes": ["Without the coupling, neither edge is a threefold level that lies clear of the other bands, so no split-off energy is given."]}, "run_times": {"this_property": ["r²SCAN+SOC single point with band energies (17 atoms, 49 k-points, with a search for the band edges over many further k-points): 11 s on 16 vCPUs (AMD EPYC)."]}}